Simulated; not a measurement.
{"material": "amorphous SiO₂/largely crystalline HfO₂ with an oxide layer of 75% Al and 25% Te", "family": "dipole layers between amorphous silica and largely crystalline hafnia", "design": {"dopant": "Al", "codopant": "Te", "share": 25}, "added_cations_1e14_per_cm2": {"Al": 5.44, "Te": 1.81}, "method": "Learned potentials made this structure. NEP89 quenched the two films, and PET-MAD relaxed them, and then, with every mass set to 25 u, melted the middle of the stack at 5000 K, held it at 3200 K for 4.5 ps, cooled it to 1400 K in 9 ps and then to 100 K, and relaxed it. r²SCAN at 500 eV (PAW, Γ point, dipole correction) then relaxed it for up to 12 steps, towards 0.12 eV/Å. Atoms tagged 0 stayed where the potentials put them, and those tagged 2 moved as one body. The undoped stacks' and crystalline oxides' values were calculated beforehand in the DFT code, with the same PAW files. A threshold shift is the vacuum step of a blank, which is the same stack with a layer of HfO₂, less this stack's.", "check_against_measurements": "This method missed its check: for six elements, differences between mean shifts were 0.32 V off, where 0.25 was allowed and predicting no change gives 0.44. That supports a large change's direction, and not its size. The other quantities are unchecked. Measured with Al alone, in other stacks: +40 mV for each 10¹⁴/cm² (Suarez-Segovia et al., IEEE Electron Device Letters), and +0.12 V for 0.56 nm of its oxide (Zheng et al., IEEE Transactions on Electron Devices, 2022). No measured shift was compared for Te.", "limits": "There is no silicon channel, gate metal or fixed charge, and the layer was put at the interface by hand. The potentials have no explicit long-range electrostatics. PET-MAD's energies favour large dipoles more than r²SCAN's do, so it probably exaggerates differences between layers. The slab's free faces can set its gap. The melt's height is fixed by an assumed volume for each oxide, which the added thickness mostly repeats.", "note": "This is one small glass. Its step scatters from glass to glass by 0.6 to 1.2 V, depending on the layer, so only the mean of many is a prediction. A state's shares are as the DFT code divides it among the atoms, and another division would give other shares.", "zero_of_the_shifts": "The blank only adds HfO₂ to HfO₂, which should shift nothing, yet its vacuum step lies 0.26 ± 0.05 V from that of the stack with no layer, for an unknown cause. So the zero of these shifts is unsure by about that much, and those from the blank were mostly more negative than the measured ones. This layer's mean shift is negative from the blank and positive from the stack with no layer, so the calculation doesn't show which way it moves a threshold.", "threshold_shift_of_all_cells_V": {"mean": -0.056, "standard_error": 0.079, "cells": 127, "mean_from_the_stack_with_no_layer": 0.21}, "r2SCAN": {"vacuum_step_hafnia_less_silica_eV": -1.842, "slab_gap_eV": 3.869, "highest_filled_state_shares": {"Si": 0.0, "O": 0.94, "Hf": 0.06, "Te": 0.0, "Al": 0.0}, "lowest_empty_state_shares": {"Si": 0.03, "O": 0.48, "Hf": 0.07, "Te": 0.42, "Al": 0.0}, "threshold_shift_V": 0.446, "largest_force_left_eV_per_angstrom": 0.078, "dopants": {"Al": {"effective_coordination_number": 4.07, "oxygen_bond_angstrom": 1.784, "share_of_its_oxygens_on_Si": 0.5, "share_of_its_oxygens_on_Hf": 0.54}, "Te": {"effective_coordination_number": 3.23, "oxygen_bond_angstrom": 1.953, "share_of_its_oxygens_on_Si": 0.14, "share_of_its_oxygens_on_Hf": 0.57}}, "Si_O_Si_bridges": 40, "oxygens_on_one_Si": 16, "O_O_bonds": 0}, "structure_from_the_learned_potentials": {"cell_angstrom": [10.5, 10.5, 29.0], "elements": "Si O O Si O O O O O O O O O O Si O O O O Si O Si O Si O O O Si O O Si O Si Si O O O O O Si O O Si Si Si Si Si O O O O O O Si Si O O O Si Si Si Si O O O O O O Si Si O O O O Hf O O Hf Hf O O Hf O O O O O Hf Hf O O Hf Hf O O Hf O O O O O Hf O O O Hf Hf Hf O O Hf O O O Hf O O O O O O O O Hf O Hf Hf Hf Hf O O O O O O O O Hf Hf Hf Hf O O O Te O O O O O O O O O Te Al Al O O Al Al O Al O Al", "tags": "100111110011010010000000101011011001100100010100000110010011110011111001221221222221111112221121211121212221121212221122112211212111221212221111111111111111111111111", "positions_angstrom": [[5.552, 5.198, 9.984], [6.033, 1.217, 6.397], [3.886, 8.082, 8.713], [2.096, 2.452, 11.497], [1.285, 1.23, 12.108], [0.561, 6.29, 12.007], [10.348, 0.205, 9.897], [5.763, 6.582, 10.79], [4.447, 2.524, 8.124], [1.002, 2.716, 5.361], [3.101, 3.084, 12.634], [7.936, 2.038, 11.387], [8.086, 0.843, 8.083], [1.63, 7.616, 9.89], [3.244, 1.565, 8.654], [6.092, 9.52, 7.93], [1.144, 3.765, 11.308], [9.304, 9.105, 8.132], [6.905, 5.936, 6.126], [1.547, 9.244, 5.964], [5.449, 5.414, 8.376], [9.769, 4.477, 8.593], [0.288, 3.91, 7.493], [2.596, 6.413, 6.087], [8.42, 9.687, 14.687], [10.462, 9.365, 5.685], [7.898, 10.058, 10.26], [6.982, 0.121, 7.1], [3.086, 6.602, 12.007], [4.228, 4.502, 10.586], [2.14, 1.703, 5.975], [9.118, 4.388, 11.735], [5.189, 9.828, 12.227], [4.805, 9.402, 8.901], [7.857, 9.764, 6.031], [9.037, 3.264, 9.365], [6.6, 0.11, 12.469], [8.753, 5.523, 7.903], [1.642, 5.239, 5.489], [3.731, 0.183, 14.817], [5.622, 3.816, 6.225], [9.032, 7.354, 6.068], [8.516, 5.862, 6.339], [7.882, 0.448, 11.589], [4.952, 2.414, 6.573], [9.519, 0.199, 14.04], [9.152, 8.893, 6.497], [4.192, 6.049, 6.068], [2.104, 0.169, 5.423], [2.278, 7.878, 5.382], [9.487, 4.816, 5.478], [2.806, 1.968, 10.137], [1.322, 8.86, 12.01], [5.515, 5.344, 6.74], [2.284, 7.912, 8.465], [4.976, 9.681, 10.581], [2.138, 6.531, 7.642], [2.01, 1.713, 7.611], [8.999, 10.368, 9.082], [1.686, 7.387, 11.497], [0.069, 4.962, 11.234], [8.168, 3.484, 10.723], [3.814, 0.082, 8.491], [1.738, 9.137, 7.568], [0.008, 5.385, 9.689], [9.299, 10.492, 12.38], [4.166, 0.188, 13.24], [4.486, 6.323, 15.858], [8.657, 9.268, 16.26], [0.465, 4.179, 5.903], [3.65, 2.209, 5.626], [3.598, 10.361, 19.343], [7.283, 10.095, 23.573], [2.035, 3.084, 23.59], [7.508, 8.082, 19.555], [2.035, 10.089, 23.578], [4.478, 6.581, 23.639], [2.36, 8.417, 19.507], [5.907, 3.084, 22.099], [9.722, 3.088, 23.636], [7.282, 3.092, 23.566], [0.662, 10.09, 22.107], [9.724, 6.591, 23.63], [2.569, 4.324, 15.093], [3.419, 6.588, 19.844], [6.42, 10.005, 19.857], [0.856, 3.101, 20.012], [4.717, 6.537, 18.267], [7.263, 4.647, 19.253], [2.035, 6.591, 23.589], [4.478, 3.079, 23.634], [0.664, 3.091, 22.115], [5.158, 9.834, 18.132], [8.53, 6.309, 19.079], [10.048, 4.839, 21.821], [1.108, 8.859, 15.793], [2.071, 8.337, 21.627], [2.878, 9.412, 15.286], [0.977, 10.063, 20.002], [10.01, 10.102, 16.699], [7.319, 8.339, 21.622], [10.201, 6.9, 18.154], [10.046, 8.34, 21.815], [6.182, 8.06, 18.06], [2.074, 4.842, 21.634], [8.577, 8.34, 23.204], [3.327, 1.332, 23.212], [2.372, 1.515, 19.561], [6.926, 2.277, 15.399], [7.321, 4.847, 21.618], [2.116, 4.881, 19.445], [4.478, 10.082, 23.637], [9.247, 8.788, 18.978], [9.724, 10.09, 23.63], [8.574, 1.339, 23.201], [7.318, 1.34, 21.615], [0.389, 4.938, 18.204], [6.122, 6.392, 19.944], [10.046, 1.342, 21.817], [4.791, 1.332, 21.815], [2.974, 5.482, 17.68], [7.344, 4.995, 14.97], [4.796, 4.836, 21.824], [3.327, 8.331, 23.212], [6.123, 3.12, 19.989], [8.534, 3.34, 15.398], [8.574, 4.839, 23.204], [7.346, 1.516, 19.534], [5.908, 10.085, 22.104], [8.633, 3.246, 19.736], [8.441, 3.64, 17.321], [0.879, 6.831, 19.886], [2.071, 1.344, 21.627], [4.795, 8.333, 21.821], [6.812, 4.211, 10.335], [7.284, 6.59, 23.583], [9.114, 1.035, 18.743], [0.665, 6.59, 22.112], [5.913, 6.586, 22.109], [3.33, 4.832, 23.217], [10.141, 2.913, 18.325], [7.344, 9.966, 16.902], [4.966, 0.13, 15.919], [3.74, 8.318, 17.942], [5.527, 4.732, 15.444], [5.236, 8.398, 12.928], [9.194, 7.74, 16.465], [1.046, 1.306, 18.099], [1.385, 6.916, 15.692], [5.998, 5.008, 17.558], [0.462, 10.069, 14.292], [2.9, 1.573, 15.257], [9.318, 1.764, 14.317], [6.019, 1.287, 17.984], [1.532, 2.803, 14.686], [0.485, 10.317, 11.503], [6.491, 0.924, 16.31], [3.26, 3.223, 19.266], [0.204, 3.132, 16.097], [2.683, 5.827, 15.999], [4.928, 6.878, 12.277], [1.084, 8.566, 17.889], [10.378, 10.24, 18.513], [4.921, 5.365, 13.308], [3.69, 4.674, 12.211]]}, "structure_after_r2SCAN": {"cell_angstrom": [10.5, 10.5, 29.0], "elements": "Si O O Si O O O O O O O O O O Si O O O O Si O Si O Si O O O Si O O Si O Si Si O O O O O Si O O Si Si Si Si Si O O O O O O Si Si O O O Si Si Si Si O O O O O O Si Si O O O O Hf O O Hf Hf O O Hf O O O O O Hf Hf O O Hf Hf O O Hf O O O O O Hf O O O Hf Hf Hf O O Hf O O O Hf O O O O O O O O Hf O Hf Hf Hf Hf O O O O O O O O Hf Hf Hf Hf O O O Te O O O O O O O O O Te Al Al O O Al Al O Al O Al", "tags": "100111110011010010000000101011011001100100010100000110010011110011111001221221222221111112221121211121212221121212221122112211212111221212221111111111111111111111111", "positions_angstrom": [[5.515, 5.26, 9.982], [6.033, 1.217, 6.397], [3.886, 8.082, 8.713], [2.076, 2.458, 11.465], [1.283, 1.233, 12.086], [0.529, 6.263, 12.017], [10.322, 0.219, 9.895], [5.694, 6.66, 10.77], [4.447, 2.524, 8.124], [1.002, 2.716, 5.361], [3.046, 3.149, 12.599], [7.79, 2.079, 11.31], [8.086, 0.843, 8.083], [1.604, 7.633, 9.886], [3.244, 1.565, 8.654], [6.092, 9.52, 7.93], [1.089, 3.737, 11.248], [9.304, 9.105, 8.132], [6.905, 5.936, 6.126], [1.547, 9.244, 5.964], [5.449, 5.414, 8.376], [9.769, 4.477, 8.593], [0.288, 3.91, 7.493], [2.596, 6.413, 6.087], [8.263, 9.916, 14.561], [10.462, 9.365, 5.685], [7.849, 10.052, 10.222], [6.982, 0.121, 7.1], [3.026, 6.631, 12.0], [4.188, 4.556, 10.563], [2.14, 1.703, 5.975], [9.084, 4.384, 11.739], [5.108, 9.892, 12.203], [4.805, 9.402, 8.901], [7.857, 9.764, 6.031], [9.006, 3.284, 9.362], [6.525, 0.156, 12.426], [8.753, 5.523, 7.903], [1.642, 5.239, 5.489], [3.573, 0.347, 14.697], [5.622, 3.816, 6.225], [9.032, 7.354, 6.068], [8.516, 5.862, 6.339], [7.782, 0.491, 11.512], [4.952, 2.414, 6.573], [9.392, 0.393, 13.927], [9.152, 8.893, 6.497], [4.192, 6.049, 6.068], [2.104, 0.169, 5.423], [2.278, 7.878, 5.382], [9.487, 4.816, 5.478], [2.825, 1.968, 10.138], [1.212, 8.849, 12.016], [5.515, 5.344, 6.74], [2.284, 7.912, 8.465], [4.938, 9.694, 10.57], [2.138, 6.531, 7.642], [2.01, 1.713, 7.611], [8.987, 10.366, 9.075], [1.616, 7.393, 11.487], [0.034, 4.95, 11.221], [8.115, 3.522, 10.7], [3.814, 0.082, 8.491], [1.738, 9.137, 7.568], [-0.013, 5.4, 9.689], [9.21, 10.608, 12.291], [4.062, 0.304, 13.138], [4.336, 6.503, 15.676], [8.503, 9.5, 16.125], [0.465, 4.179, 5.903], [3.65, 2.209, 5.626], [3.442, 10.575, 19.179], [7.141, 10.33, 23.386], [1.893, 3.319, 23.404], [7.358, 8.308, 19.366], [1.893, 10.324, 23.392], [4.336, 6.816, 23.453], [2.217, 8.65, 19.33], [5.765, 3.319, 21.912], [9.58, 3.323, 23.45], [7.14, 3.327, 23.38], [0.52, 10.325, 21.92], [9.582, 6.826, 23.444], [2.409, 4.513, 14.916], [3.27, 6.814, 19.665], [6.272, 10.237, 19.675], [0.708, 3.315, 19.827], [4.569, 6.77, 18.091], [7.121, 4.881, 19.063], [1.892, 6.826, 23.402], [4.336, 3.314, 23.448], [0.522, 3.326, 21.929], [5.006, 10.058, 17.954], [8.378, 6.539, 18.874], [9.905, 5.074, 21.634], [0.939, 9.026, 15.649], [1.929, 8.572, 21.44], [2.718, 9.578, 15.163], [0.822, 10.301, 19.825], [9.86, 10.338, 16.535], [7.177, 8.574, 21.435], [10.064, 7.105, 17.975], [9.904, 8.575, 21.628], [6.03, 8.289, 17.875], [1.932, 5.077, 21.447], [8.435, 8.574, 23.017], [3.185, 1.567, 23.025], [2.219, 1.733, 19.378], [6.813, 2.448, 15.19], [7.179, 5.082, 21.431], [1.973, 5.09, 19.264], [4.336, 10.317, 23.45], [9.093, 9.016, 18.799], [9.582, 10.324, 23.443], [8.432, 1.574, 23.014], [7.176, 1.575, 21.428], [0.239, 5.147, 18.037], [5.974, 6.629, 19.762], [9.904, 1.578, 21.63], [4.649, 1.568, 21.629], [2.842, 5.674, 17.511], [7.181, 5.187, 14.823], [4.654, 5.07, 21.638], [3.184, 8.566, 23.026], [5.982, 3.36, 19.802], [8.389, 3.548, 15.201], [8.432, 5.074, 23.017], [7.195, 1.754, 19.352], [5.766, 10.32, 21.918], [8.49, 3.481, 19.54], [8.288, 3.815, 17.121], [0.731, 7.06, 19.699], [1.929, 1.579, 21.44], [4.652, 8.568, 21.635], [6.789, 4.311, 10.364], [7.142, 6.826, 23.396], [8.971, 1.255, 18.59], [0.523, 6.825, 21.926], [5.771, 6.82, 21.923], [3.188, 5.068, 23.03], [9.999, 3.116, 18.139], [7.193, 10.201, 16.769], [4.805, 0.321, 15.801], [3.587, 8.541, 17.764], [5.377, 4.903, 15.31], [5.121, 8.478, 12.939], [9.061, 7.977, 16.299], [0.899, 1.516, 17.913], [1.2, 7.076, 15.609], [5.873, 5.256, 17.383], [0.326, 10.237, 14.153], [2.731, 1.734, 15.127], [9.222, 1.963, 14.156], [5.865, 1.531, 17.807], [1.39, 2.98, 14.533], [0.421, 10.341, 11.517], [6.336, 1.142, 16.146], [3.112, 3.438, 19.095], [0.086, 3.334, 15.934], [2.539, 6.011, 15.836], [4.86, 6.963, 12.248], [0.932, 8.81, 17.729], [10.228, 10.459, 18.342], [4.868, 5.433, 13.26], [3.622, 4.741, 12.169]]}, "run_times": ["melt and quench of 2 cells with the learned potential PET-MAD, 64 runs (165 atoms): 1,908 to 4,987 s each on 4 vCPUs (AMD EPYC, Intel Xeon).", "r²SCAN relaxation, 128 runs (165 atoms): 108 to 736 s each on 16 vCPUs (AMD EPYC, Intel Xeon).", "HSE06 single point, 4 runs (165 atoms): 373 to 729 s each on 16 vCPUs (AMD EPYC, Intel Xeon)."]}